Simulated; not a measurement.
{"reaction": "Hf(CF3)Cl3 → Hf(CF3)Cl2 + Cl", "what": "Loss of Cl from trichloro(trifluoromethyl)hafnium as a radical, in the gas", "ligands": {"CF3": "trifluoromethyl"}, "about": "Each species is calculated as one uncharged molecule in vacuum, in its lowest form found, whatever its form in a real solid, liquid or vapour. Molecules are chosen to fill series, and some have never been made.", "series": ["Loss of Cl from M(CF3)Cl3 as a radical, in the gas", "Loss of X from Hf(CF3)X3 as a radical, in the gas", "Loss of Cl from HfCl3Z as a radical, in the gas"], "method": {"program": "The DFT code, in Gaussian basis sets, with all electrons and scalar relativity (X2C).", "structures": "Shapes, conformers and spins were searched with the learned potential OrbMol-v2. The lowest few of each spin were then relaxed in PBE0-D3(BJ), which also gave the harmonic vibrations. That used x2c-TZVPPall on C and H, and the energies' basis on other atoms.", "energies": "Single points on those structures, each with a search for lower electronic states, in x2c-TZVPPall (quadruple zeta from K on) with added diffuse functions, and with no counterpoise correction. Open shells are unrestricted, and so is a singlet where that lowers it. Each species has the spin that is lowest in ωB97M-V, which is the main method. ωB97M(2) is a double hybrid. Its second-order term can fail badly for a partly filled d shell, above all in the first row.", "CCSD(T)": "On restricted Hartree–Fock orbitals, in x2c-TZVPPall, plus MP2's change on going to x2c-QZVPPall with added diffuse functions. Hf to Hg instead have cc-pwCVTZ-PP and cc-pwCVQZ-PP, with core potentials. The valence is correlated, with any shells just under it, and the rest is frozen. It isn't extrapolated to a complete basis.", "thermal_terms": "An ideal gas at 1 bar, of rigid rotors with PBE0-D3(BJ)'s unscaled harmonic vibrations. The entropy of modes under about 100 cm⁻¹ is damped by Grimme's formula. Only one conformer counts, so entropies and free energies of floppy molecules are rough. All the methods share these terms, and the spin–orbit shift.", "charges_and_bond_orders": "Intrinsic charges and spin populations come from the DFT code's own form of intrinsic atomic orbitals, and bond orders are Wiberg–Mayer indices in similar orbitals.", "spin_orbit_coupling": "Its shift is that of self-consistent two-component PBE0, in a triple-zeta basis with spin–orbit core potentials on heavy atoms. A light degenerate radical has its first-order lowering instead, and a free F, Cl or Br atom has its hydride's shift plus that lowering (an atom's from the DFT code's built-in PBE atom)."}, "check_against_measurements": "This reaction counts as unchecked, as the check had too few cases like it. On 30 measured transition metals' bond enthalpies (nearly all to F, Cl or methyl, and none of them to Zr or Hf), ωB97M-V is off by a mean of 18 kJ/mol (4.8%), and passes the marks that were set beforehand.", "check_of_the_search": "Of 139 random reactions that were searched again, with 2.5 times the effort and other random starts, 0 of 263 species and 2 of 32 saddles came out over 4 kJ/mol lower. The largest fall in a barrier was 41 kJ/mol (13%). The reaction enthalpies moved by a mean of 0.1 kJ/mol (0.04%). That leaves out 1 whose repeat hadn't ended.", "doubts": ["Some of these results are doubtful; see the notes after them."], "products_less_reactants": {"enthalpy_at_298_K_kJ_per_mol": {"ωB97M-V": 521.2, "PBE0-D3(BJ)": 516.7, "r²SCAN-D4": 523.8, "ωB97M(2)": 521.1, "CCSD(T)": 520.0}, "agreement": "The 5 values agree on its sign. They span 7 kJ/mol, or 1% of ωB97M-V's.", "its_parts_kJ_per_mol": {"ωB97M-V electronic energy": 528.3, "spin–orbit shift": -4.6, "PBE0-D3(BJ) zero-point energy": -4.9, "heating to 298 K": 2.5}, "PBE0-D3(BJ)_entropy_at_298_K_J_per_mol_K": 155, "ωB97M-V_Gibbs_energy_at_1_bar_kJ_per_mol": {"298 K": 475, "500 K": 443, "700 K": 412}, "D3(BJ)_dispersion's_part_of_PBE0's_value_kJ_per_mol": 8.1}, "the_broken_bond_in_PBE0-D3(BJ)": {"ligand": "Cl", "distances_Å": {"Hf–Cl": 2.295}, "bond_order": 1.11, "relaxed_force_constant_N_per_m": 267, "ligand's_intrinsic_charge_e": -0.29, "ligand's_Bader_charge_e": -0.6, "electronic_energy_to_part_the_unrelaxed_fragments_kJ_per_mol": 541, "their_relaxation_afterwards_kJ_per_mol": {"the rest": -18, "the ligand": 0}}, "ceilings_on_the_rate": {"method": "A rough ceiling, as no path was searched: the equilibrium constant, times the rate at which the two products would rejoin if every collision of hard spheres 5 Å across did so, and at most kT/h. A barrier to rejoining, a change of spin or the need to line up makes the real rate lower, perhaps by powers of ten. It's the forward rate alone, in the high-pressure limit, so a small molecule at a reactor's pressure can be far slower, and a surface far faster. The rates aren't checked against measurements, and an error of 10 kJ/mol changes one 8-fold at 300 °C. The methods share their entropies, whose error can be tenfold too, and isn't in the spread.", "200 °C": {"log10_of_the_rate_per_s": {"ωB97M-V": -39.6, "PBE0-D3(BJ)": -39.1, "r²SCAN-D4": -39.9, "ωB97M(2)": -39.6, "CCSD(T)": -39.4}, "spread_across_methods_in_powers_of_ten": 0.8, "in_ωB97M-V": {"set_by": "the products' parting", "ΔH_kJ_per_mol": 521, "log10_of_the_prefactor_of_exp(−ΔH/RT)_per_s": 18.0}}, "300 °C": {"log10_of_the_rate_per_s": {"ωB97M-V": -29.6, "PBE0-D3(BJ)": -29.2, "r²SCAN-D4": -29.8, "ωB97M(2)": -29.6, "CCSD(T)": -29.5}, "spread_across_methods_in_powers_of_ten": 0.6, "in_ωB97M-V": {"set_by": "the products' parting", "ΔH_kJ_per_mol": 521, "log10_of_the_prefactor_of_exp(−ΔH/RT)_per_s": 17.9}}, "400 °C": {"log10_of_the_rate_per_s": {"ωB97M-V": -22.5, "PBE0-D3(BJ)": -22.2, "r²SCAN-D4": -22.7, "ωB97M(2)": -22.5, "CCSD(T)": -22.4}, "spread_across_methods_in_powers_of_ten": 0.6, "in_ωB97M-V": {"set_by": "the products' parting", "ΔH_kJ_per_mol": 521, "log10_of_the_prefactor_of_exp(−ΔH/RT)_per_s": 17.9}}}, "species": [{"species": "Hf(CF3)Cl3", "name": "trichloro(trifluoromethyl)hafnium", "formula": "CCl3F3Hf", "spin": "singlet", "starts_relaxed": {"by the learned potential": 16, "by DFT, until clearly higher": 3}, "in_PBE0-D3(BJ)": {"bonds_to_the_centre": [{"ligand": "CF3", "count": 1, "distances_Å": {"Hf–C": 2.272}, "bond_order": 0.73, "relaxed_force_constant_N_per_m": 186, "ligand's_intrinsic_charge_e": -0.38}, {"ligand": "Cl", "count": 3, "distances_Å": {"Hf–Cl": 2.295}, "bond_order": 1.11, "relaxed_force_constant_N_per_m": 267, "ligand's_intrinsic_charge_e": -0.29}], "angles_degrees": {"C–Hf–Cl": [105], "Cl–Hf–Cl": [113]}, "centre's_charge_e": {"intrinsic": 1.25, "Bader": 2.39}, "dipole_moment_D": 2.04, "highest_filled_level_eV": -9.05, "orbital_gap_eV": 6.44, "zero_point_energy_kJ_per_mol": 43.0, "entropy_at_298_K_J_per_mol_K": 441, "strongest_harmonic_infrared_bands_[cm⁻¹,km/mol]": [[231, 27], [389, 16], [405, 167], [1081, 423], [1188, 220]], "atoms_Å": "Hf 0.000 0.000 0.000; F -0.558 -1.524 -2.584; C -0.385 -1.836 -1.281; F 0.637 -2.720 -1.228; F -1.494 -2.506 -0.894; Cl -1.857 1.324 -0.256; Cl 0.258 -0.790 2.140; Cl 1.910 0.948 -0.850"}}, {"species": "Hf(CF3)Cl2", "name": "dichloro(trifluoromethyl)hafnium", "formula": "CCl2F3Hf", "spin": "doublet", "⟨S²⟩_in_ωB97M-V": 0.751, "starts_relaxed": {"by the learned potential": 24, "by DFT, until clearly higher": 6}, "in_PBE0-D3(BJ)": {"bonds_to_the_centre": [{"ligand": "CF3", "count": 1, "distances_Å": {"Hf–C": 2.292}, "bond_order": 0.68, "relaxed_force_constant_N_per_m": 153, "ligand's_intrinsic_charge_e": -0.43}, {"ligand": "Cl", "count": 2, "distances_Å": {"Hf–Cl": 2.302}, "bond_order": 1.09, "relaxed_force_constant_N_per_m": 253, "ligand's_intrinsic_charge_e": -0.32}], "angles_degrees": {"C–Hf–Cl": [116, 118], "Cl–Hf–Cl": [125]}, "centre's_charge_e": {"intrinsic": 1.07, "Bader": 1.92}, "centre's_intrinsic_spin_population": 1.04, "dipole_moment_D": 1.75, "highest_filled_level_eV": -6.4, "orbital_gap_eV": 3.51, "zero_point_energy_kJ_per_mol": 38.0, "entropy_at_298_K_J_per_mol_K": 432, "strongest_harmonic_infrared_bands_[cm⁻¹,km/mol]": [[382, 29], [399, 89], [1048, 160], [1073, 223], [1190, 188]], "atoms_Å": "Hf 0.000 0.000 0.000; F -2.957 0.013 0.724; C -1.843 0.621 1.214; F -1.767 0.268 2.519; F -2.099 1.949 1.194; Cl 1.093 1.606 -1.234; Cl 0.695 -2.181 0.238"}}, {"species": "Cl", "name": "chlorine atom", "formula": "Cl", "smiles": "[Cl]", "spin": "doublet", "⟨S²⟩_in_ωB97M-V": 0.752}], "notes_on_the_results": {"doubts": ["By the learned potential, Hf(CF3)Cl2 has a rearranged form, with 1 C–F bond broken, that is about 222 kJ/mol lower. The values are for the intact form."]}, "run_times": ["search over shapes, conformers and spins, with the learned potential OrbMol-v2, 2 runs (7 to 8 atoms): 28 to 36 s each on 4 vCPUs (AMD EPYC).", "PBE0-D3(BJ) relaxations and vibrations, in the DFT code (8 atoms): 752 s on 8 vCPUs (AMD EPYC).", "single points in four functionals, with PBE0's charges and bond orders, in the DFT code (8 atoms): 107 s on 8 vCPUs (AMD EPYC).", "PBE0-D3(BJ) relaxations and vibrations, in the DFT code, 2 runs (1 to 7 atoms): 5 to 2,644 s each on 4 vCPUs (AMD EPYC, Intel Xeon).", "single points in four functionals, with PBE0's charges and bond orders, in the DFT code, 2 runs (1 to 7 atoms): 7 to 256 s each on 4 vCPUs (AMD EPYC, Intel Xeon).", "PBE0 single points without and with spin–orbit coupling, in the DFT code, 3 runs (2 to 8 atoms): 3 to 91 s each on 4 vCPUs (AMD EPYC).", "CCSD(T) in a triple-zeta basis, and MP2 in a quadruple-zeta one, in the DFT code, 2 runs (7 to 8 atoms): 219 to 680 s each on 16 vCPUs (AMD EPYC).", "CCSD(T) in a triple-zeta basis, and MP2 in a quadruple-zeta one, in the DFT code (1 atoms): 4 s on 4 vCPUs (AMD EPYC).", "PBE0-D3(BJ) single points of the two unrelaxed fragments, in the DFT code (7 atoms): 29 s on 4 vCPUs (AMD EPYC)."]}